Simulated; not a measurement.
{"formula": "Y6Pd5Zn", "space_group": "Cmmm", "property": "orbital make-up of the electronic states", "method": {"name": "r²SCAN, with Löwdin's projections of the states", "program": "our DFT code", "known_error": "In our tests on 61 crystals, our DFT code and VASP agreed within 0.05 eV on a centre and 1 point on a share nine times in ten, but another choice of orbitals often changes a share by 10 to 60% of itself, and typically moves a centre by 0.1 eV, or by 0.3 for an early metal's d and 0.7 for a metal's p."}, "notes": ["Our DFT code projects the states on free atoms' orbitals, made orthogonal by Löwdin's method, and our own script averages over energy, so counts and shares are approximate.", "A shell's centre is the mean energy of the middle 80% of its filled states, over all its element's atoms, and its marks are the means around their 10% and 90% points. Its count includes its share of the bonds, so a formally empty shell has one too.", "In our tests against measurement (in arXiv:1505.05245 and arXiv:2007.11150), r²SCAN put the d states of Zn and Cd 1.6 to 3.2 eV too high.", "Energies are from the Fermi level, and states are counted down to −12 eV, or −17 for Y 4d and Zn 3d. A shell may have gaps between its marks, so its centre is a mean and needn't be a level. Weight in a distant band can pull a mark far out, and the centre too.", "Densities of states are of both spins, and are converged to about 5%, except beside narrow peaks and in dips. Those at the Fermi level are averaged over about 0.1 eV, so beside a steep edge they take in its tail.", "The rest of the states lies in shells that aren't named, such as most elements' outer s, or in no orbital, as between the atoms. Most metals' empty p shells aren't projected on, so their neighbours' counts and shares take in part of that weight.", "The d shell of Y is wide enough to take in part of the neighbours' states, so its weight in the filled states and at the Fermi level can be too high."], "values": {"filled_shells": {"Y 4d": {"electrons_per_atom": 2.1, "centre_eV": -2.28, "lower_mark_eV": -4.2, "upper_mark_eV": -0.3}, "Pd 4d": {"electrons_per_atom": 9.3, "centre_eV": -3.39, "lower_mark_eV": -4.1, "upper_mark_eV": -2.5}, "Zn 3d": {"electrons_per_atom": 9.9, "centre_eV": -7.39, "lower_mark_eV": -7.4, "upper_mark_eV": -7.3}}, "states_at_the_fermi_level_per_eV_per_atom": 0.64, "mean_states_per_eV_per_atom_in_ranges_from_the_fermi_level": {"−1.5 to 0 eV": 0.49, "−0.3 to 0 eV": 0.6, "0 to 0.3 eV": 0.63, "0 to 1.5 eV": 0.89}, "shares_at_the_fermi_level_percent": {"Y 4d": 59, "Pd 4d": 13, "the rest": 28}, "states_at_the_fermi_level_per_eV_per_atom_of_its_element": {"Y 4d": 0.75, "Pd 4d": 0.2, "Zn 3d": 0.013}}, "structure": {"cell": {"a": 4.963, "b": 14.91, "c": 7.008}, "sites": [["Y", "4k", 0, 0, 0.2462], ["Y", "8n", 0, 0.332, 0.2494], ["Pd", "2b", 0.5, 0, 0], ["Pd", "4i", 0, 0.1688, 0], ["Pd", "4j", 0, 0.1614, 0.5], ["Zn", "2c", 0.5, 0, 0.5]], "relaxed_in": "r²SCAN", "starting_structure": "a calculated one from the Alexandria database"}, "ground_state": {"method": "r²SCAN", "program": "our DFT code", "energy_above_hull_meV_per_atom": 34, "magnetic_order": "none"}, "notes_on_the_results": {"notes": ["Within 1.5 eV of the Fermi level the density of states, per eV and atom and averaged over about 0.1 eV, is highest (1.43) at +1.30 eV. It stays above half of that from +0.63 to +1.48 eV. Within 1.5 eV of the Fermi level it is lowest (0.35) at −1.30 eV."]}, "run_times": {"this_property": ["Our DFT code, r²SCAN single point with density of states (12 atoms, 320 k-points, 1,960-point k-mesh for the density of states): 56 s on 16 vCPUs (AMD EPYC)."]}}